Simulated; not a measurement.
{"film": "amorphous Ga–Zn oxide (Ga:Zn = 5:1)", "defect": "none", "method": "Plane-wave PAW DFT in VASP 6.6.1, with the potentials In_d, Ga_d_GW, Zn, O and H, at 450 eV, in a periodic amorphous cell of about 72 metal atoms, made self-consistent at the one k-point (¼, ¼, ¼). Each run begins with a rough one in PBEsol, which in a charged cell gives a BRMIX warning, as it starts from neutral atoms. Every run is a single point at a structure that r²SCAN relaxed in our DFT code, in a cell that a learned potential had quenched. The O K edge is the absorption of X-rays by one O's 1s electron, in the dipole approximation, as the mean of three polarisations. The cell is made self-consistent, without spin, with a whole 1s electron or half of one taken from that O and from the cell, in the meta-GGA r²SCAN or LAK. With that density held, the empty levels are found at four special k-points. A line's energy is its level, plus the cost in total energy of the whole hole in the same functional, plus one constant for each method, which puts crystalline ZnO's highest peak at 537.6 eV, the median of seven published spectra, which span 1.1 eV. Lines are Gaussians, 1 eV wide at half height, and there are no vibrations or excitations of a second electron. Everything is for 528 to 548 eV. The edge is where the cross-section first reaches 0.25 Mb, the mean energy is weighted by it, and a peak is a maximum that stands out by 3% of the highest. An initial-state shift is the depth of r²SCAN's 1s level with no hole, less the mean in the perfect cell. The O were drawn at random. In, Ga and Zn count as bonded to O within 2.65, 2.35 and 2.5 Å, and to H within 2.45, 2.2 and 2.25, and H to O within 1.3.", "film's_making": "The film is modelled by 8 cubic, periodic and stoichiometric cells of 174 atoms, with no surface and no hydrogen of their own. A learned potential cooled each from a melt, at 10 K/ps from 1,900 to 700 K, at no pressure. r²SCAN relaxed the cells to zero pressure, though a cube keeps a shear stress of about 1 GPa, and aged them: it put a vacancy (neutral, and +2) or a proton at each O, or a hydride beside each metal atom, relaxed, undid that and relaxed again, and kept any form that was over 0.04 eV lower with no O–O or metal–metal bond. A wider search can still find lower ones. A sputtered or ALD film isn't made so, and its structure may differ.", "known_errors": "At three sites in r²SCAN with a whole hole, a 3×3×3 mesh in place of the four k-points changed the cross-section by 1% on average, and moved the edge and peaks by at most 0.1 eV, though a faint peak can come or go. No larger cell was tried, and no second code has repeated a spectrum.", "lab_check": "Six measured peaks of crystalline β-Ga₂O₃, In₂O₃ and Mg(OH)₂ were compared with our nearest ones. On the scale that we had fixed beforehand, from the highest peaks of ZnO and MgO, r²SCAN's with a whole hole were 1.0 eV off on average, or 30% of the peaks' spacing, which misses our bar of 15%. That matched different peaks of MgO, so after seeing the spectra we set the scale here on ZnO alone. On it the miss is 0.5 eV (15%) with a whole hole in either functional, which is no fresh test. Half a hole does as well on the oxides, but gives no separate first peak in the hydroxide. The heights weren't checked, and we found no measured spectrum of a film like these or of a defect.", "series": "O K edges: perfect cells of amorphous Ga–Zn oxide (Ga:Zn = 5:1)", "cell": {"name": "cell 4", "atoms": "Ga60 Zn12 O102", "side_Å": 12.78, "film's_density_g/cm³": 5.2}, "atoms": [{"O": "atom 123", "neighbours_(and_how_many_O_each_metal_has)": "Ga at 1.87 Å (5 O), Zn at 1.90 Å (3 O), Ga at 1.92 Å (6 O)", "initial-state_shift_in_r²SCAN_eV": -0.26, "cross-section_in_Mb_at_every_0.5_eV_from_528_eV": {"r²SCAN, whole hole": "0.00 0.00 0.00 0.00 0.00 0.00 0.00 0.02 0.07 0.19 0.40 0.71 0.95 1.02 1.11 1.01 0.84 0.77 0.69 0.65 0.69 0.69 0.66 0.67 0.77 0.83 0.75 0.62 0.56 0.51 0.48 0.45 0.36 0.33 0.33 0.32 0.33 0.36 0.39 0.39 0.37"}, "peaks_in_eV_(and_Mb)": {"r²SCAN, whole hole": "535.0 (1.12), 538.2 (0.70), 540.4 (0.83)", "r²SCAN, half a hole": "535.3 (1.07), 540.4 (0.97), 546.8 (0.45)", "LAK, whole hole": "535.0 (1.07), 538.1 (0.67), 540.5 (0.78)"}, "edge_eV": {"r²SCAN, whole hole": 532.66, "r²SCAN, half a hole": 532.69, "LAK, whole hole": 532.61}, "mean_energy_eV": {"r²SCAN, whole hole": 539.01, "r²SCAN, half a hole": 539.45, "LAK, whole hole": 539.0}}, {"O": "atom 87", "neighbours_(and_how_many_O_each_metal_has)": "Ga at 1.83 Å (4 O), Ga at 1.87 Å (5 O), Ga at 1.88 Å (4 O)", "initial-state_shift_in_r²SCAN_eV": 0.28, "cross-section_in_Mb_at_every_0.5_eV_from_528_eV": {"r²SCAN, whole hole": "0.00 0.00 0.00 0.00 0.00 0.00 0.00 0.00 0.01 0.03 0.12 0.30 0.59 0.88 1.06 1.27 1.54 1.45 1.05 0.80 0.83 0.89 0.81 0.67 0.54 0.45 0.41 0.42 0.43 0.39 0.38 0.36 0.32 0.31 0.30 0.29 0.30 0.34 0.36 0.38 0.41"}, "peaks_in_eV_(and_Mb)": {"r²SCAN, whole hole": "536.1 (1.56), 538.5 (0.89)", "r²SCAN, half a hole": "536.6 (1.61)", "LAK, whole hole": "536.1 (1.62), 538.4 (0.83)"}, "edge_eV": {"r²SCAN, whole hole": 533.39, "r²SCAN, half a hole": 533.52, "LAK, whole hole": 533.36}, "mean_energy_eV": {"r²SCAN, whole hole": 538.89, "r²SCAN, half a hole": 539.41, "LAK, whole hole": 538.87}}, {"O": "atom 102", "neighbours_(and_how_many_O_each_metal_has)": "Ga at 1.80 Å (4 O), Ga at 1.83 Å (5 O), Zn at 2.07 Å (4 O)", "initial-state_shift_in_r²SCAN_eV": -0.18, "cross-section_in_Mb_at_every_0.5_eV_from_528_eV": {"r²SCAN, whole hole": "0.00 0.00 0.00 0.00 0.00 0.00 0.01 0.05 0.13 0.26 0.47 0.76 0.98 1.00 0.91 0.82 0.79 0.79 0.76 0.76 0.79 0.80 0.82 0.77 0.67 0.66 0.64 0.50 0.42 0.39 0.37 0.36 0.36 0.36 0.37 0.36 0.38 0.43 0.43 0.41 0.37"}, "peaks_in_eV_(and_Mb)": {"r²SCAN, whole hole": "534.2 (1.02), 539.0 (0.82), 546.7 (0.43)", "r²SCAN, half a hole": "534.4 (0.92), 536.2 (0.94), 538.9 (1.01), 540.5 (0.97), 546.7 (0.51)", "LAK, whole hole": "534.2 (0.98), 539.0 (0.77), 546.8 (0.42)"}, "edge_eV": {"r²SCAN, whole hole": 532.48, "r²SCAN, half a hole": 532.62, "LAK, whole hole": 532.42}, "mean_energy_eV": {"r²SCAN, whole hole": 538.95, "r²SCAN, half a hole": 539.39, "LAK, whole hole": 538.88}}, {"O": "atom 143", "neighbours_(and_how_many_O_each_metal_has)": "Ga at 1.82 Å (4 O), Ga at 1.90 Å (4 O), Zn at 2.03 Å (4 O)", "initial-state_shift_in_r²SCAN_eV": 0.04, "cross-section_in_Mb_at_every_0.5_eV_from_528_eV": {"r²SCAN, whole hole": "0.00 0.00 0.00 0.00 0.00 0.00 0.00 0.03 0.10 0.20 0.41 0.75 1.06 1.10 0.94 0.96 1.05 0.96 0.82 0.74 0.79 0.80 0.78 0.77 0.61 0.50 0.46 0.40 0.37 0.36 0.33 0.30 0.30 0.33 0.36 0.39 0.39 0.41 0.42 0.39 0.36"}, "peaks_in_eV_(and_Mb)": {"r²SCAN, whole hole": "534.3 (1.12), 536.0 (1.05), 538.2 (0.81), 546.9 (0.42)", "r²SCAN, half a hole": "536.2 (1.12), 539.0 (1.04), 546.6 (0.48)", "LAK, whole hole": "534.2 (1.09), 535.8 (1.00), 539.2 (0.76), 546.9 (0.40)"}, "edge_eV": {"r²SCAN, whole hole": 532.65, "r²SCAN, half a hole": 532.66, "LAK, whole hole": 532.58}, "mean_energy_eV": {"r²SCAN, whole hole": 538.75, "r²SCAN, half a hole": 539.16, "LAK, whole hole": 538.69}}, {"O": "atom 89", "neighbours_(and_how_many_O_each_metal_has)": "Ga at 1.84 Å (4 O), Ga at 1.86 Å (4 O), Zn at 1.99 Å (4 O)", "initial-state_shift_in_r²SCAN_eV": 0.22, "cross-section_in_Mb_at_every_0.5_eV_from_528_eV": {"r²SCAN, whole hole": "0.00 0.00 0.00 0.00 0.00 0.00 0.00 0.00 0.02 0.09 0.26 0.58 0.96 1.24 1.38 1.32 1.11 0.99 0.92 0.90 0.85 0.71 0.58 0.50 0.44 0.37 0.34 0.33 0.32 0.34 0.36 0.37 0.43 0.45 0.40 0.35 0.35 0.41 0.43 0.40 0.37"}, "peaks_in_eV_(and_Mb)": {"r²SCAN, whole hole": "535.1 (1.39), 544.4 (0.46), 546.9 (0.43)", "r²SCAN, half a hole": "535.7 (1.38), 537.4 (1.33), 544.1 (0.52), 546.6 (0.49)", "LAK, whole hole": "535.0 (1.36), 544.3 (0.45), 546.9 (0.42)"}, "edge_eV": {"r²SCAN, whole hole": 532.97, "r²SCAN, half a hole": 533.08, "LAK, whole hole": 532.91}, "mean_energy_eV": {"r²SCAN, whole hole": 538.75, "r²SCAN, half a hole": 539.19, "LAK, whole hole": 538.71}}, {"O": "atom 159", "neighbours_(and_how_many_O_each_metal_has)": "Ga at 1.82 Å (4 O), Zn at 1.91 Å (4 O), Ga at 1.92 Å (5 O)", "initial-state_shift_in_r²SCAN_eV": -0.43, "cross-section_in_Mb_at_every_0.5_eV_from_528_eV": {"r²SCAN, whole hole": "0.00 0.00 0.00 0.00 0.00 0.00 0.01 0.04 0.10 0.20 0.36 0.56 0.71 0.89 1.04 1.01 0.89 0.80 0.85 0.81 0.67 0.64 0.75 0.86 0.80 0.63 0.58 0.64 0.62 0.50 0.43 0.38 0.35 0.34 0.38 0.43 0.44 0.42 0.37 0.34 0.34"}, "peaks_in_eV_(and_Mb)": {"r²SCAN, whole hole": "535.1 (1.05), 537.1 (0.86), 539.6 (0.87), 541.6 (0.65), 545.9 (0.44)", "r²SCAN, half a hole": "535.4 (0.99), 537.0 (1.05), 539.5 (0.96), 541.4 (0.89), 545.9 (0.55)", "LAK, whole hole": "535.1 (1.09), 539.6 (0.81), 541.7 (0.63), 545.9 (0.42)"}, "edge_eV": {"r²SCAN, whole hole": 532.68, "r²SCAN, half a hole": 532.62, "LAK, whole hole": 532.63}, "mean_energy_eV": {"r²SCAN, whole hole": 539.16, "r²SCAN, half a hole": 539.59, "LAK, whole hole": 539.13}}, {"O": "atom 138", "neighbours_(and_how_many_O_each_metal_has)": "Ga at 1.84 Å (4 O), Ga at 1.93 Å (5 O), Zn at 1.97 Å (4 O)", "initial-state_shift_in_r²SCAN_eV": -0.25, "cross-section_in_Mb_at_every_0.5_eV_from_528_eV": {"r²SCAN, whole hole": "0.00 0.00 0.00 0.00 0.00 0.00 0.00 0.02 0.07 0.22 0.48 0.83 1.12 1.08 0.95 1.03 1.08 0.89 0.72 0.70 0.82 0.91 0.76 0.51 0.41 0.43 0.52 0.55 0.51 0.47 0.39 0.35 0.36 0.37 0.39 0.39 0.37 0.34 0.31 0.30 0.31"}, "peaks_in_eV_(and_Mb)": {"r²SCAN, whole hole": "534.1 (1.15), 535.8 (1.09), 538.4 (0.91), 541.4 (0.56), 545.2 (0.40)", "r²SCAN, half a hole": "536.0 (1.15), 538.5 (1.22), 541.9 (0.75), 544.8 (0.49)", "LAK, whole hole": "534.1 (1.12), 535.7 (1.09), 538.5 (0.89), 541.4 (0.52), 545.3 (0.39)"}, "edge_eV": {"r²SCAN, whole hole": 532.56, "r²SCAN, half a hole": 532.72, "LAK, whole hole": 532.52}, "mean_energy_eV": {"r²SCAN, whole hole": 538.67, "r²SCAN, half a hole": 539.11, "LAK, whole hole": 538.63}}, {"O": "atom 92", "neighbours_(and_how_many_O_each_metal_has)": "Ga at 1.85 Å (4 O), Ga at 1.91 Å (5 O), Ga at 2.00 Å (5 O)", "initial-state_shift_in_r²SCAN_eV": -0.2, "cross-section_in_Mb_at_every_0.5_eV_from_528_eV": {"r²SCAN, whole hole": "0.00 0.00 0.00 0.00 0.00 0.00 0.00 0.01 0.05 0.12 0.27 0.52 0.85 1.16 1.24 1.06 0.93 0.91 0.92 0.82 0.75 0.80 0.80 0.72 0.63 0.61 0.66 0.70 0.59 0.45 0.36 0.36 0.36 0.33 0.30 0.30 0.28 0.27 0.27 0.27 0.30"}, "peaks_in_eV_(and_Mb)": {"r²SCAN, whole hole": "534.8 (1.26), 538.8 (0.81), 541.4 (0.70)", "r²SCAN, half a hole": "535.1 (1.07), 536.7 (1.06), 538.7 (1.04), 541.5 (0.89)", "LAK, whole hole": "534.8 (1.19), 538.7 (0.79), 541.5 (0.67)"}, "edge_eV": {"r²SCAN, whole hole": 532.95, "r²SCAN, half a hole": 533.04, "LAK, whole hole": 532.89}, "mean_energy_eV": {"r²SCAN, whole hole": 538.76, "r²SCAN, half a hole": 539.26, "LAK, whole hole": 538.76}}], "mean_spectrum_of_those_atoms": {"cross-section_in_Mb_at_every_0.5_eV_from_528_eV": {"r²SCAN, whole hole": "0.00 0.00 0.00 0.00 0.00 0.00 0.00 0.02 0.07 0.16 0.35 0.63 0.90 1.05 1.08 1.06 1.03 0.95 0.84 0.77 0.77 0.78 0.75 0.68 0.61 0.56 0.55 0.52 0.48 0.43 0.39 0.37 0.36 0.35 0.35 0.35 0.36 0.37 0.37 0.36 0.35", "r²SCAN, half a hole": "0.00 0.00 0.00 0.00 0.00 0.00 0.01 0.04 0.09 0.17 0.30 0.48 0.67 0.82 0.94 1.03 1.09 1.10 1.05 0.98 0.96 0.98 0.95 0.87 0.80 0.76 0.73 0.70 0.65 0.57 0.50 0.47 0.45 0.44 0.43 0.42 0.44 0.44 0.42 0.41 0.41", "LAK, whole hole": "0.00 0.00 0.00 0.00 0.00 0.00 0.01 0.03 0.08 0.18 0.37 0.64 0.89 1.01 1.06 1.05 1.01 0.92 0.80 0.73 0.73 0.74 0.71 0.65 0.58 0.54 0.52 0.51 0.47 0.42 0.38 0.36 0.35 0.35 0.35 0.34 0.34 0.36 0.36 0.35 0.35"}, "peaks_in_eV_(and_Mb)": {"r²SCAN, whole hole": "534.9 (1.08)", "r²SCAN, half a hole": "536.3 (1.10)", "LAK, whole hole": "535.1 (1.06)"}, "edge_eV": {"r²SCAN, whole hole": 532.77, "r²SCAN, half a hole": 532.84, "LAK, whole hole": 532.71}, "mean_energy_eV": {"r²SCAN, whole hole": 538.87, "r²SCAN, half a hole": 539.32, "LAK, whole hole": 538.83}}, "run_times": ["r²SCAN ground state, with core levels and field gradients, in VASP (174 atoms): 527 s on 16 vCPUs (Intel Xeon).", "r²SCAN single point with a core hole, and its absorption at that density, in VASP, 8 runs (174 atoms): 1,648 to 2,840 s each on 16 vCPUs (AMD EPYC, Intel Xeon).", "r²SCAN single point with half a core hole, and its absorption at that density, in VASP, 8 runs (174 atoms): 1,336 to 2,449 s each on 16 vCPUs (AMD EPYC, Intel Xeon).", "LAK single point with a core hole, and its absorption at that density, in VASP, 8 runs (174 atoms): 1,598 to 2,770 s each on 16 vCPUs (AMD EPYC, Intel Xeon).", "LAK ground state, with core levels and field gradients, in VASP (174 atoms): 899 s on 16 vCPUs (AMD EPYC)."]}